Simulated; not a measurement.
{"formula": "Ag14AuIn", "space_group": "Amm2", "property": "plasma frequency and Fermi velocity", "method": {"name": "r²SCAN", "program": "The DFT code and BoltzTraP2 26.3.1", "known_error": "In our tests on 28 metals, its plasma frequencies missed the measured ones by 13% in the median and were mostly too high, most of all in the magnets Fe and FeSn, at 1.7 and 2.6 times the measured."}, "notes": ["BoltzTraP2 interpolated the bands from 6472 irreducible k-points. The sums over the Fermi surface are at 300 K, without spin–orbit coupling. The plasma frequency is Drude's, unscreened. All electrons are taken to have one mean free path λ, which isn't calculated. Correlations that make electrons heavier are left out."], "structure": {"cell": {"a": 9.54, "b": 5.805, "c": 10.147}, "sites": [["Ag", "2a", 0, 0, 0], ["Ag", "2a", 0, 0, 0.5004], ["Ag", "4c", 0.2464, 0, 0.1648], ["Ag", "4c", 0.2487, 0, 0.6657], ["Ag", "4d", 0, 0.2502, 0.2502], ["Ag", "4e", 0.5, 0.2492, 0.0807], ["Ag", "8f", 0.247, 0.2492, 0.9164], ["Au", "2b", 0.5, 0, 0.8315], ["In", "2b", 0.5, 0, 0.3302]], "relaxed_in": "r²SCAN", "starting_structure": "a calculated one from the Alexandria database"}, "values": {"plasma_frequency_eV": 7.18, "rms_fermi_velocity_1e5_m_per_s": 11.6, "resistivity_times_mean_free_path_1e-16_ohm_m2": 11.7, "lowest_plasma_frequency_eV": 6.99, "highest_plasma_frequency_eV": 7.32, "resistivity_times_mean_free_path_along_best_axis_1e-16_ohm_m2": 11.3, "resistivity_times_mean_free_path_along_worst_axis_1e-16_ohm_m2": 12.1}, "ground_state": {"method": "r²SCAN", "program": "dft", "energy_above_hull_meV_per_atom": 7, "magnetic_order": "none"}, "notes_on_the_results": {"notes": ["The plasma frequency is 7.32 eV along b, 7.24 along a and 6.99 along c, with a root mean square of 7.18. On their own k-mesh, these sums have 0.26 states per eV and atom at the Fermi level.", "The resistivity times λ is 11.3 × 10⁻¹⁶ Ω m² along b, 11.7 along a and 12.1 along c, with a harmonic mean of 11.7."]}, "run_times": {"this_property": ["r²SCAN single point with band energies, 28 runs (16 atoms, 180 k-points): from 13 s (bands at 60 k-points) to 3.0 min (bands at 497 k-points) on 16 vCPUs, summing to 47 min.", "BoltzTraP2, band interpolation and Boltzmann transport, 5 runs (16 atoms): from 8 s (5 bands, 60 irreducible k-points) to 36 s (6 bands, 2,349 irreducible k-points) on 4 vCPUs (Intel Xeon), summing to 97 s.", "BoltzTraP2, band interpolation and Boltzmann transport (16 atoms, 6 bands, 6,472 irreducible k-points): 2.8 min on 32 vCPUs (AMD EPYC).", "Together these used 14 vCPU-hours."]}}